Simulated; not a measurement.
{"formula": "Ti5MnRh6", "space_group": "P2/m", "property": "orbital make-up of the electronic states", "method": {"name": "r²SCAN, with Löwdin's projections of the states", "program": "our DFT code", "known_error": "In our tests on 61 crystals, our DFT code and VASP agreed within 0.05 eV on a centre and 1 point on a share nine times in ten, but another choice of orbitals often changes a share by 10 to 60% of itself, and typically moves a centre by 0.1 eV, or by 0.3 for an early metal's d and 0.7 for a metal's p."}, "notes": ["Our DFT code projects the states on free atoms' orbitals, made orthogonal by Löwdin's method, and our own script averages over energy, so counts and shares are approximate.", "A shell's centre is the mean energy of the middle 80% of its filled states, over all its element's atoms, and its marks are the means around their 10% and 90% points. Its count includes its share of the bonds, so a formally empty shell has one too.", "Energies are from the Fermi level, and states are counted down to −12 eV, or −17 for Ti 3d. A shell may have gaps between its marks, so its centre is a mean and needn't be a level. Weight in a distant band can pull a mark far out, and the centre too.", "Densities of states are of both spins, and are converged to about 5%, except beside narrow peaks and in dips. Those at the Fermi level are averaged over about 0.1 eV, so beside a steep edge they take in its tail.", "The rest of the states lies in shells that aren't named, such as most elements' outer s, or in no orbital, as between the atoms. Most metals' empty p shells aren't projected on, so their neighbours' counts and shares take in part of that weight.", "The remaining notes are on the crystal's structure and ground state.", "r²SCAN can give a metal moments that are too large, or that the real one lacks, and can choose the wrong order."], "values": {"filled_shells": {"Ti 3d": {"electrons_per_atom": 2.7, "centre_eV": -2.78, "lower_mark_eV": -4.9, "upper_mark_eV": -0.4}, "Mn 3d": {"electrons_per_atom": 5.4, "centre_eV": -3.31, "lower_mark_eV": -5.0, "upper_mark_eV": -1.4}, "Rh 4d": {"electrons_per_atom": 8.3, "centre_eV": -3.44, "lower_mark_eV": -4.9, "upper_mark_eV": -1.7}}, "states_at_the_fermi_level_per_eV_per_atom": 0.75, "mean_states_per_eV_per_atom_in_ranges_from_the_fermi_level": {"−1.5 to 0 eV": 0.53, "−0.3 to 0 eV": 0.63, "0 to 0.3 eV": 0.99, "0 to 1.5 eV": 1.46}, "shares_at_the_fermi_level_percent": {"Ti 3d": 59, "Rh 4d": 26, "Mn 3d": 3, "the rest": 12}, "states_at_the_fermi_level_per_eV_per_atom_of_its_element": {"Ti 3d": 1.06, "Mn 3d": 0.29, "Rh 4d": 0.39}}, "structure": {"cell": {"a": 4.453, "b": 5.932, "c": 6.8, "beta": 102.44}, "sites": [["Ti", "1a", 0, 0, 0], ["Ti", "2m", 0.3212, 0, 0.671], ["Ti", "2n", 0.3208, 0.5, 0.6782], ["Mn", "1b", 0, 0.5, 0], ["Rh", "2j", 0.5, 0.2457, 0], ["Rh", "4o", 0.1887, 0.2505, 0.3458]], "relaxed_in": "r²SCAN", "starting_structure": "a calculated one from the Alexandria database"}, "ground_state": {"method": "r²SCAN", "program": "our DFT code", "energy_above_hull_meV_per_atom": 16, "magnetic_order": "antiferromagnetic"}, "notes_on_the_results": {"notes": ["Within 1.5 eV of the Fermi level the density of states, per eV and atom and averaged over about 0.1 eV, is highest (1.76) at +1.35 eV. Within 1.5 eV of the Fermi level it is lowest (0.38) at −0.90 eV."]}, "run_times": {"this_property": ["Our DFT code, r²SCAN single point with density of states (24 atoms, 144 k-points, 825-point k-mesh for the density of states, spin-polarised): 13 min on 16 vCPUs (AMD EPYC)."]}}